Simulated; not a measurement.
{"formula": "Be5Te3Se2", "space_group": "I-4m2", "property": "point defect", "of": {"defect": "Se on Te's site", "site": ["Te", "4f", 0, 0.5, 0.6437]}, "method": {"name": "HSE06 supercell at one k-point, with the atoms held where r²SCAN left them after a search in PBEsol, and corrected for its size", "program": "VASP 6.6.1, with our DFT code for the band gap and the permittivities, and pydefect 0.10.1 for the correction"}, "notes": ["An electron that might trap itself beside it wasn't sought. Only the nearest neighbours are listed, so longer bonds may be left out.", "The remaining notes are on the crystal's structure and ground state.", "The gap in r²SCAN is typically 20 to 30% too narrow, by our tests.", "With spin–orbit coupling a gap in r²SCAN is usually too narrow, so it needn't be nearer the real one than the gap without."], "caution": "Some of these results are doubtful; see the notes after them.", "structure": {"cell": {"a": 3.871, "c": 27.197}, "sites": [["Be", "2a", 0, 0, 0], ["Be", "4e", 0, 0, 0.1968], ["Be", "4e", 0, 0, 0.4098], ["Te", "2c", 0, 0.5, 0.25], ["Te", "4f", 0, 0.5, 0.6437], ["Se", "4f", 0, 0.5, 0.0451]], "relaxed_in": "r²SCAN", "starting_structure": "a calculated one, made by putting other elements into a structure from the Materials Project or the Crystallography Open Database and relaxing it with the learned potential PET-OMat"}, "values": {"host_band_gap_eV": 2.66, "stable_charges": [0], "transition_levels": []}, "ground_state": {"method": "r²SCAN", "program": "our DFT code", "energy_above_hull_meV_per_atom": 34, "magnetic_order": "none"}, "notes_on_the_results": {"notes": ["Charges from +2 to −2 were calculated, in a supercell of 90 atoms whose images lie 11.6 Å apart. There, at one mean-value k-point, away from Γ, VASP relaxed 16 defect structures with PBEsol, and then, with r²SCAN, the best at each charge that the defect held. A relaxation stops, often at its first step in the second functional, once it is predicted to gain under 4 meV more in the first or 8 meV in the second, and that gain is counted. One that runs out of steps may have up to 50 meV left. The size correction (after Kumagai and Oba) uses a static permittivity of 8.0 to 8.2 by axis. Of two sites it is on the one that is lowest at a charge of 0, by 0.02 eV in PBEsol. Its other charges were started only there, and on another site its levels may differ.", "VASP then ran HSE06 on one of the defect's structures and on the perfect cell, with the atoms held. Those are the states that were stable in r²SCAN or might become so, and the hybrid hasn't tested any other charge. The valence-band top is the perfect cell's highest level, moved by r²SCAN's step from its k-point to the true top, and the gap of 2.7 eV is HSE06's by our DFT code. These values leave out spin–orbit coupling, which narrows the ground state's gap by 0.27 eV.", "The defect is neutral at every Fermi level, with no level found in the gap. No positive state was found to be stable in the gap. No negative state was found to be stable in the gap.", "Counting from the valence-band top, the study from r²SCAN's energies, in the same gap, has no level in the gap.", "At a charge of 0, it has 4 Be at 2.28 Å, where Te had 4 Be at 2.42 Å.", "HSE06 often makes so wide a gap too narrow, by a few tenths of an eV or, in the widest, by over 2 eV, so levels may lie further from one edge or both than is given, and one just inside the true gap may be missed."], "on_the_method": {"known_error": "This sort of defect wasn't checked systematically, but donors' levels deeper than 0.1 eV were 0.3 eV from measured ones on average, and anion vacancies' 0.5 eV."}}, "run_times": {"this_property": ["Our DFT code, r²SCAN single point (10 atoms, 49 k-points): 9 s on 4 vCPUs (AMD EPYC).", "Our DFT code, HSE06 single point with band energies (10 atoms, 49 k-points, bands at 3 k-points): 67 s on 16 vCPUs (AMD EPYC).", "Our DFT code, r²SCAN single point with band energies (10 atoms, 144 k-points, bands at 4 k-points): 11 s on 4 vCPUs (AMD EPYC).", "Our DFT code, r²SCAN DFPT Γ-point phonons, permittivity and Born charges with their ground state (10 atoms, 81 k-points, further k-points of its own for the field's response): 34 s on 16 vCPUs (AMD EPYC).", "pydefect, finite-size charge corrections, 12 runs: 2 to 3 s each on 4 vCPUs, summing to 32 s.", "Its runs, timed or not, include those on the perfect crystal, and the semilocal search for the defect's structures."]}}